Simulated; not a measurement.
{"formula": "GaAs", "space_group": "F-43m", "property": "a dopant's or impurity's charge states, levels and formation energy", "of": {"defect": "Bi on As's site"}, "series": ["Guests on As's site in GaAs (F-43m)", "Bi on As's site in different crystals"], "results": {"r²SCAN": {"method": {"name": "r²SCAN supercell at one k-point, searched from several starting structures in PBEsol, corrected for its size, and set against HSE06's band edges, with the energies of the states that are stable or nearly so from a larger supercell of 128 atoms at four k-points", "program": "VASP 6.6.1 for the supercells and the alignment of the band edges, and our DFT code for the host's permittivities, gap in HSE06 and competing phases, with our own scripts for the search, the relaxations and the size correction", "known_error": "As it's run here, against 16 measured levels of s and p elements on a site (12 in Si or Ge), this method was 0.09 eV off on average, or 7% of the gap (34% at worst), where guessing mid-gap is 31% off. That passed our mark. It gave no value for 2 more. The tests of the method as it's run here weren't blind: the calculation, and our rules for which values count, were refined after results on those cases had been seen, though nothing was fitted to them. Formation energies were checked only for 8 interstitial 3d metals in Si, and were 0.43 eV (16%) from measured ones on average, and mostly too low.", "formation_energies": "They are VASP's, all lowered by 0.05 eV, which is our DFT code's difference from it on single points at a charge of 0, each with its own elements. That is because VASP's PAW files here are lighter."}, "values": {"host_band_gap_in_HSE06_eV": 1.36, "stable_charges": [0], "transition_levels": [], "formation_energy_with_fermi_level_at_valence_band_top_eV": {"+1": 0.57, "0": 0.5}, "formation_energy_with_fermi_level_in_mid_gap_eV": 0.5, "growth_for_these_energies": {"favours_the_defect": "most", "chemical_potentials_from_elements_at_0_K_eV": {"Bi": 0.0, "As": -0.85}, "in_equilibrium_with": ["solid GaBi from the Materials Project"]}}, "bader_charges": {"method": "Bader's partition of r²SCAN's density in our DFT code, on VASP's structures and spins, in units of e. They are usually much smaller than formal charges.", "by_the_cell's_charge": {"0": {"guest": -0.38, "atom_that_it_replaces": -0.77, "nearest_neighbours": [{"element": "Ga", "count": 4, "mean_charge": 0.66, "in_the_perfect_crystal": 0.77}]}}}, "second_code": {"method": "Our DFT code repeated the stable states in r²SCAN as single points on VASP's structures and spins, with its own PAW files and its own energies of the elements. It then searched each for a lower electronic state, with the spin free and the atoms held. The structures, the band edges, any change in a larger supercell and any hydrogen-like estimate are taken from the first calculation, so those aren't checked.", "formation_energy_from_the_elements_in_mid_gap": {"VASP_eV": 1.4, "dft_eV": 1.35, "difference_as_percent": -3.3}, "search_by_charge": {"0": "It found no state more than 0.05 eV lower."}}}, "HSE06": {"method": {"name": "HSE06 supercell at one k-point, with the atoms relaxed from where r²SCAN left them after a search in PBEsol, and corrected for its size, with r²SCAN's changes of energy in a larger supercell of 128 atoms at four k-points", "program": "Our DFT code, after the semilocal runs in VASP 6.6.1, with our own scripts for the search, the relaxations and the size correction", "known_error": "As it's run here, against 18 measured levels of s and p elements on a site (13 in Si or Ge), this method was 0.08 eV off on average, or 9% of the gap (36% at worst), and mostly too high, where guessing mid-gap is 32% off. That passed our mark. The tests of the method as it's run here weren't blind: the calculation, and our rules for which values count, were refined after results on those cases had been seen, though nothing was fitted to them."}, "values": {"host_band_gap_eV": 1.36, "stable_charges": [0], "transition_levels": []}}, "DD-RSH-CAM": {"method": {"name": "DD-RSH-CAM supercell at one k-point, with the atoms relaxed from where r²SCAN left them after a search in PBEsol, and corrected for its size, with r²SCAN's changes of energy in a larger supercell of 128 atoms at four k-points", "program": "Our DFT code, after the semilocal runs in VASP 6.6.1, with our own scripts for the search, the relaxations and the size correction", "known_error": "As it's run here, against 16 measured levels of s and p elements on a site (13 in Si or Ge), this method was 0.10 eV off on average, or 10% of the gap (42% at worst), and mostly too high, where guessing mid-gap is 31% off. That passed our mark. It gave no value for 2 more. The tests of the method as it's run here weren't blind: the calculation, and our rules for which values count, were refined after results on those cases had been seen, though nothing was fitted to them."}, "values": {"host_band_gap_eV": 1.57, "stable_charges": [0], "further_charges_may_be_stable": true, "transition_levels": []}}}, "formation_energy_from_the_elements_in_mid_gap": {"about": "The guest comes from its element at 0 K, and any atom that it replaces returns to its own, so no compound limits their chemical potentials. The Fermi level is in the middle of HSE06's gap, and each method has its own lowest charge there. The elements have r²SCAN's structures and magnetic orders in each method, but for weak moments and moves worth under 0.05 eV, and any change that r²SCAN found in a larger supercell is added in each. Unless it's noted otherwise, the r²SCAN and rev-vdW-DF2 values are VASP's, shifted by our DFT code's difference from it on single points in r²SCAN. The HSE06 value comes from the same code and supercells as its levels, with no dispersion forces. The rev-vdW-DF2 value comes from single points in VASP on r²SCAN's structures and spins, at each charge within 0.5 eV of the lowest in r²SCAN. HSE06's and rev-vdW-DF2's formation energies haven't been checked against measurements.", "r²SCAN": {"program": "VASP, shifted towards our DFT code", "charge": 0, "energy_eV": 1.35}, "HSE06": {"program": "our DFT code", "charge": 0, "energy_eV": 1.34, "by_charge_with_fermi_level_at_valence_band_top_eV": {"0": 1.34}}, "rev-vdW-DF2": {"program": "VASP, shifted towards our DFT code", "charge": 0, "energy_eV": 1.37}, "agreement": {"on_the_sign": "they agree", "spread_eV": 0.03, "spread_as_percent_of_the_mean_size": 2}}, "explaining_quantities": {"about": "These are for the first supercell, and the charges that came out stable, except those whose energy is only an estimate. Each functional relaxes from the last one's structure, and stops once it's predicted to gain under 8 meV more (16 in r²SCAN, after its first step), so distances may be a few hundredths of an Å off its own minimum, or still the last one's. One k-point can split bonds that should be equal, by as much as 6% for a soft centre in a narrow gap, and so a splitting of that size doesn't show a real distortion. A guest's move off its site may be false too. Orbitals are Kohn–Sham ones at the supercell's one k-point, which misses the band edges, and count from that functional's own valence-band top with no correction for the cell's charge, so they aren't transition levels. The nearest atoms needn't all be bonded.", "host_band_edges_on_r²SCAN's_structure_with_the_mean_potentials_aligned": {"r²SCAN": {"valence_band_top_eV": 0.0, "conduction_band_bottom_eV": 0.93}, "HSE06": {"valence_band_top_eV": -0.17, "conduction_band_bottom_eV": 1.19}}, "host_static_permittivity_in_r²SCAN_principal_values": [13.6, 13.6, 13.6], "r²SCAN": {"moments_and_shares": "within VASP's atomic spheres", "nearest_atoms_of_the_replaced_atom_Å": {"Ga": [2.45, 2.45, 2.45, 2.45]}, "by_charge": {"0": {"no_atom_moved_in_this_functional": true, "nearest_atoms_Å": {"Ga": [2.62, 2.62, 2.62, 2.62]}, "guest_off_its_site_Å": 0.0, "largest_move_of_a_host_atom_Å": 0.17, "the_cell's_moment_μB": 0, "highest_filled_orbital": {"eV": -0.01, "percent_on_the_guest": 12}, "lowest_empty_orbital": {"eV": 1.85, "percent_on_the_guest": 1}}}}, "HSE06": {"moments_and_shares": "Hirshfeld's and Voronoi's, in our DFT code", "nearest_atoms_of_the_replaced_atom_Å": {"Ga": [2.45, 2.45, 2.45, 2.45]}, "by_charge": {"0": {"no_atom_moved_in_this_functional": true, "nearest_atoms_Å": {"Ga": [2.62, 2.62, 2.62, 2.62]}, "guest_off_its_site_Å": 0.0, "largest_move_of_a_host_atom_Å": 0.17, "the_cell's_moment_μB": 0, "highest_filled_orbital": {"eV": -0.08, "percent_on_the_guest": 8}, "lowest_empty_orbital": {"eV": 2.31, "percent_on_the_guest": 1}}}}, "DD-RSH-CAM": {"moments_and_shares": "Hirshfeld's and Voronoi's, in our DFT code", "nearest_atoms_of_the_replaced_atom_Å": {"Ga": [2.45, 2.45, 2.45, 2.45]}, "by_charge": {"+1": {"is_settled": false, "nearest_atoms_Å": {"Ga": [2.63, 2.63, 2.67, 2.67]}, "guest_off_its_site_Å": 0.02, "largest_move_of_a_host_atom_Å": 0.21, "the_cell's_moment_μB": 1, "moment_on_the_guest_μB": 0.15, "highest_filled_orbital": {"eV": -0.09, "percent_on_the_guest": 8}, "lowest_empty_orbital": {"eV": 0.36, "percent_on_the_guest": 13}}, "0": {"no_atom_moved_in_this_functional": true, "nearest_atoms_Å": {"Ga": [2.62, 2.62, 2.62, 2.62]}, "guest_off_its_site_Å": 0.0, "largest_move_of_a_host_atom_Å": 0.17, "the_cell's_moment_μB": 0, "highest_filled_orbital": {"eV": -0.06, "percent_on_the_guest": 9}, "lowest_empty_orbital": {"eV": 2.38, "percent_on_the_guest": 1}}}}}, "structure": {"host": {"relaxed_in": "r²SCAN", "relaxed_by": "our DFT code", "cell": {"a": 5.668}, "sites": [["Ga", "4a", 0, 0, 0], ["As", "4c", 0.25, 0.25, 0.25]], "starting_structure": "a measured one from the Crystallography Open Database"}, "defect_in_r²SCAN": {"supercell_vectors_Å": [[-8.502, 0.0, 8.502], [0.0, 8.502, 8.502], [-8.502, 8.502, 0.0]], "the_16_nearest_atoms_from_the_guest_by_charge_Å": {"0": [["Ga", -1.51, 1.51, 1.51], ["Ga", 1.51, 1.51, -1.51], ["Ga", 1.51, -1.51, 1.51], ["Ga", -1.52, -1.51, -1.51], ["As", 2.86, -2.85, 0.0], ["As", 2.85, 0.01, 2.86], ["As", 0.0, -2.85, -2.86], ["As", 0.0, -2.85, 2.86], ["As", -2.86, 0.01, -2.86], ["As", -2.86, -2.85, 0.0], ["As", -0.01, 2.86, -2.85], ["As", 2.85, 2.86, 0.01], ["As", -2.86, 2.86, -0.01], ["As", 0.01, 2.86, 2.85], ["As", 2.86, 0.0, -2.86], ["As", -2.86, 0.0, 2.86]]}}}, "notes": {"on all the methods": ["Charges from +2 to −2 were calculated, in a supercell of 54 atoms whose images lie 12.0 Å apart. There, at one mean-value k-point, away from Γ, VASP relaxed 27 defect structures with PBEsol, and then, with r²SCAN, the best at each charge that the defect held. A relaxation stops, often at its first step in the second functional, once it is predicted to gain under 4 meV more in the first or 8 meV in the second (16 after its first step), and that gain is counted. One that runs out of steps may have up to 50 meV left. The size correction (after Kumagai and Oba) uses a static permittivity of 13.6. Of the structures in PBEsol, 12 began from random distortions, at charges of +2, +1 and 0. Where PBEsol left other forms near the best there, the lowest few were relaxed in r²SCAN too. That stage found no clearly lower state that is counted.", "Spin–orbit coupling is left out, and could move a level in the 6p shell of Bi by half an eV or more, though hardly one in its 6s shell.", "An electron that might trap itself beside it wasn't sought.", "Only the nearest neighbours are listed, so longer bonds may be left out.", "Every value leaves out spin–orbit coupling, which in r²SCAN narrows the host's gap by 0.11 eV (11%).", "The host was relaxed with its symmetry kept. On a coarser k-mesh that both codes took, VASP's gap with the supercell's PAW files differs from our DFT code's in HSE06 by −0.016 eV (−1.2%), and in DD-RSH-CAM by −0.075 eV (−4.7%). The conduction-band bottom is set by our DFT code's gap, so depths below it from VASP's cells would change by as much against VASP's own.", "DD-RSH-CAM's share of exact exchange comes from the electronic permittivity in r²SCAN, and wasn't made self-consistent. Fitted to the screening in the random-phase approximation on r²SCAN's bands, its inverse range is 1.20 Å⁻¹.", "The search can still miss a lower structure. In 91 settled defects of a random sample, twelve further random starting structures at each charge that they held lowered the least energy at some Fermi level by over 0.1 eV in 11, in r²SCAN's first supercell. The median of those falls was 0.4 eV (17% of the gap), and the largest 1.9 eV. Counting unstable charges too, 27 of 424 states fell by over 0.1 eV. This record's values include no such further random structures.", "To scale any error here, 0.1 eV is 7.4% of this crystal's gap in HSE06. The tests and other runs of ours that the methods' notes cite mostly used earlier builds of the programs."], "on r²SCAN": ["Aligned by the mean electrostatic potential, HSE06's valence-band top lies 0.17 eV below r²SCAN's, and its conduction-band bottom 0.25 eV above r²SCAN's, whose gap is 0.93 eV with the supercell's settings. Unless it is said below, a deep level stays put while those edges move, so its depth changes by that edge's shift.", "With r²SCAN, VASP also relaxed the states that are stable or nearly so in a larger supercell, of 128 atoms whose images lie 16.0 Å apart, and corrected them likewise. That changed their energies by −0.05 eV at +1 and −0.07 eV at 0. In that cell they and the perfect crystal were last relaxed with four k-points in place of one, which by itself changed their energies by up to 0.01 eV, except that a state with a trapped or a widely spread carrier kept one, and takes that change from a state without it. The results include those changes, while the structures are the first cell's. Any other charge takes the change of the nearest one that was repeated. Counting from the valence-band top, the first cell alone gave no level in the gap.", "The defect is neutral at every Fermi level, with no level in the gap. No positive state was found to be stable in the gap (though the crossing (+1/0) lies only 0.07 eV inside the valence band).", "At a charge of 0, it has 4 Ga at 2.62 Å, where As had 4 Ga at 2.45 Å.", "At a charge of +2 and +1, where it isn't stable, the last carriers may be the band's own, which only so small a cell holds near the defect.", "The chemical potentials rest on energies at 0 K in r²SCAN, by our DFT code, of the elements, the host and any competing phases, each relaxed within its symmetry and searched for lower magnetic states in small cells. Those phases were picked from lists of known and predicted crystals by earlier calculations and learned potentials' estimates, so one may have been missed. Unmeasured cells that seem to be only the host with a little of the guest weren't counted.", "The formation energy depends only on the difference between the two chemical potentials, and other pairs may give the same.", "The potentials depend on a compound of which our lists have no measured structure. If it isn't really so stable, the defect would usually cost less."], "on HSE06": ["Our DFT code then relaxed the perfect cell and four of the defect's structures in HSE06, on the same lattice. The perfect cell's atoms hardly moved. The valence-band top is the perfect cell's highest level, moved by HSE06's step from its k-point to the true top, and the gap of 1.4 eV is HSE06's by our DFT code.", "At each structure's end our DFT code searched for a lower electronic state, with the net spin free. The atoms were held in that search, so it can miss a state that is lower only once they have moved. For the states that count it found none more than 0.03 eV lower.", "With r²SCAN, VASP also relaxed the states that are stable or nearly so in a larger supercell, of 128 atoms whose images lie 16.0 Å apart, and corrected them likewise. That changed their energies by −0.05 eV at +1 and −0.07 eV at 0. In that cell they and the perfect crystal were last relaxed with four k-points in place of one, which by itself changed their energies by up to 0.01 eV, except that a state with a trapped or a widely spread carrier kept one, and takes that change from a state without it. HSE06 wasn't run in that cell, and its energies at those charges are given the same changes. Any other charge takes the change of the nearest one that was repeated.", "The defect is neutral at every Fermi level, with no level found in the gap. No positive state was found to be stable in the gap (though the crossing (+1/0) lies only 0.03 eV inside the valence band). No negative state was found to be stable in the gap.", "Counting from the valence-band top, the study from r²SCAN's energies, in the same gap, has no level in the gap.", "At a charge of 0, it has 4 Ga at 2.62 Å, where As had 4 Ga at 2.45 Å.", "The defect's own relaxation in HSE06 gained 0.01 eV at +2, 0.00 eV at +1 and 0.00 eV at 0."], "on DD-RSH-CAM": ["Our DFT code then relaxed the perfect cell and four of the defect's structures in DD-RSH-CAM, on the same lattice. The perfect cell's atoms hardly moved. The valence-band top is the perfect cell's highest level, moved by DD-RSH-CAM's step from its k-point to the true top, and the gap of 1.6 eV is DD-RSH-CAM's by our DFT code. DD-RSH-CAM's share of exact exchange falls from 100% at short range to 9% at long range, which is the inverse of the crystal's electronic permittivity, and is half way between at 0.4 Å.", "A carrier is widely spread in the hybrid. In so small a cell such a hole's exchange with itself and the size correction tend to make its level too deep, and it may really be shallow. The levels beside a charge of +1 aren't settled.", "A charge of +1 isn't counted, since its last carriers are probably the band's own, which only so small a cell holds near the defect.", "At each structure's end our DFT code searched for a lower electronic state, with the net spin free. The atoms were held in that search, so it can miss a state that is lower only once they have moved. For the states that count it found none more than 0.03 eV lower.", "With r²SCAN, VASP also relaxed the states that are stable or nearly so in a larger supercell, of 128 atoms whose images lie 16.0 Å apart, and corrected them likewise. That changed their energies by −0.05 eV at +1 and −0.07 eV at 0. In that cell they and the perfect crystal were last relaxed with four k-points in place of one, which by itself changed their energies by up to 0.01 eV, except that a state with a trapped or a widely spread carrier kept one, and takes that change from a state without it. DD-RSH-CAM wasn't run in that cell, and its energies at those charges are given the same changes. Any other charge takes the change of the nearest one that was repeated.", "As the Fermi level rises through the gap, the defect's charge seems to go from +1 to 0. (+1/0) isn't settled, and came out 0.04 eV above the valence-band top and 1.53 eV below the conduction-band bottom. No negative state was found to be stable in the gap.", "Counting from the valence-band top, the study from r²SCAN's energies, in HSE06's gap of 1.4 eV, has no level in the gap.", "At a charge of 0, it has 4 Ga at 2.62 Å, where As had 4 Ga at 2.45 Å. At a charge of +1, with one unpaired electron and 31% of the atoms' spin on one Bi and two As, it has 4 Ga at 2.63 to 2.67 Å, where As had 4 Ga at 2.45 Å.", "The defect's own relaxation in DD-RSH-CAM gained 0.01 eV at +2, 0.00 eV at +1 and 0.00 eV at 0. At a charge of +1 a carrier has a wide orbital, which in so small a cell gains up to 0.15 eV too much by exchange with itself, so it may be bound that much less."]}, "run_times": ["HSE06 single point, with a search for lower states, in our DFT code (54 atoms): 153 s on 8 vCPUs (AMD EPYC).", "HSE06 relaxation, with a search for lower states, in our DFT code (54 atoms): 97 s on 8 vCPUs (AMD EPYC).", "HSE06 band edges of the host in our DFT code (2 atoms): 4 s on 16 vCPUs (AMD EPYC).", "HSE06 relaxation, with a search for lower states, in our DFT code, 4 runs (54 atoms): 11 to 25 s each on one H200.", "DD-RSH-CAM single point, with a search for lower states, in our DFT code (54 atoms): 197 s on 8 vCPUs (AMD EPYC).", "DD-RSH-CAM relaxation, with a search for lower states, in our DFT code (54 atoms): 93 s on 8 vCPUs (AMD EPYC).", "DD-RSH-CAM band edges of the host in our DFT code (2 atoms): 6 s on 16 vCPUs (AMD EPYC).", "DD-RSH-CAM relaxation, with a search for lower states, in our DFT code, 4 runs (54 atoms): 20 to 30 s each on one H200.", "HSE06 single point of a reference in our DFT code, 2 runs (2 atoms): 16 to 28 s each on 8 vCPUs (AMD EPYC).", "r²SCAN single point, with a search for lower states, in our DFT code, 2 runs (54 atoms): 32 to 92 s each on 8 vCPUs (AMD EPYC, Intel Xeon).", "r²SCAN single point of a reference in our DFT code, 2 runs (2 atoms): 3 to 5 s each on 8 vCPUs (AMD EPYC)."]}